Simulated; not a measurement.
{"material": "amorphous SiO₂/largely crystalline HfO₂ with an oxide layer of 50% Al and 50% Ba", "family": "dipole layers between amorphous silica and largely crystalline hafnia", "design": {"dopant": "Ba", "codopant": "Al", "share": 50}, "added_cations_1e14_per_cm2": {"Al": 3.63, "Ba": 3.63}, "method": "Learned potentials made this structure. NEP89 quenched the two films, and PET-MAD relaxed them, and then, with every mass set to 25 u, melted the middle of the stack at 5000 K, held it at 3200 K for 4.5 ps, cooled it to 1400 K in 9 ps and then to 100 K, and relaxed it. r²SCAN at 500 eV (PAW, Γ point, dipole correction) then relaxed it for up to 12 steps, towards 0.12 eV/Å. Atoms tagged 0 stayed where the potentials put them, and those tagged 2 moved as one body. The undoped stacks' and crystalline oxides' values were calculated beforehand in the DFT code, with the same PAW files. A threshold shift is the vacuum step of a blank, which is the same stack with a layer of HfO₂, less this stack's.", "check_against_measurements": "This method missed its check: for six elements, differences between mean shifts were 0.32 V off, where 0.25 was allowed and predicting no change gives 0.44. That supports a large change's direction, and not its size. The other quantities are unchecked. Measured with Al alone, in other stacks: +40 mV for each 10¹⁴/cm² (Suarez-Segovia et al., IEEE Electron Device Letters), and +0.12 V for 0.56 nm of its oxide (Zheng et al., IEEE Transactions on Electron Devices, 2022). No measured shift was compared for Ba.", "limits": "There is no silicon channel, gate metal or fixed charge, and the layer was put at the interface by hand. The potentials have no explicit long-range electrostatics. PET-MAD's energies favour large dipoles more than r²SCAN's do, so it probably exaggerates differences between layers. The slab's free faces can set its gap. The melt's height is fixed by an assumed volume for each oxide, which the added thickness mostly repeats.", "note": "This is one small glass. Its step scatters from glass to glass by 0.6 to 1.2 V, depending on the layer, so only the mean of many is a prediction. A state's shares are as the DFT code divides it among the atoms, and another division would give other shares.", "zero_of_the_shifts": "The blank only adds HfO₂ to HfO₂, which should shift nothing, yet its vacuum step lies 0.26 ± 0.05 V from that of the stack with no layer, for an unknown cause. So the zero of these shifts is unsure by about that much, and those from the blank were mostly more negative than the measured ones.", "threshold_shift_of_all_cells_V": {"mean": -0.695, "standard_error": 0.081, "cells": 128, "mean_from_the_stack_with_no_layer": -0.43}, "r2SCAN": {"vacuum_step_hafnia_less_silica_eV": 0.154, "slab_gap_eV": 3.32, "highest_filled_state_shares": {"Si": 0.0, "O": 0.95, "Hf": 0.05, "Ba": 0.0, "Al": 0.0}, "lowest_empty_state_shares": {"Si": 0.0, "O": 0.42, "Hf": 0.56, "Ba": 0.0, "Al": 0.01}, "threshold_shift_V": -1.314, "largest_force_left_eV_per_angstrom": 0.686, "dopants": {"Al": {"effective_coordination_number": 4.29, "oxygen_bond_angstrom": 1.808, "share_of_its_oxygens_on_Si": 0.41, "share_of_its_oxygens_on_Hf": 0.71}, "Ba": {"effective_coordination_number": 5.67, "oxygen_bond_angstrom": 2.712, "share_of_its_oxygens_on_Si": 0.32, "share_of_its_oxygens_on_Hf": 0.77}}, "Si_O_Si_bridges": 43, "oxygens_on_one_Si": 10, "O_O_bonds": 0}, "structure_from_the_learned_potentials": {"cell_angstrom": [10.5, 10.5, 29.0], "elements": "Si Si O O Si O Si O Si Si O O O O O O Si O O Si O O Si O O O O O Si O O O O Si O O Si Si O O Si O Si Si O O Si Si O O O O O O Si O O O O O O O Si O O Si O Si Si O O Si O O O O O O Hf O Hf O O O Hf O O O O O O O Hf O O Hf O O O Hf O Hf Hf Hf Hf O Hf O Hf Hf O Hf O O O O O Hf O O Hf Hf O O Hf Hf O O O O O O O O O Hf Hf O O O Hf O Hf Hf Ba O Al O Al Ba O O Ba Al Al O O O O O O Ba", "tags": "010100001110000111011110010011111110011000011100010101100011100111101110222111122111211111221222111121221221211221212112212121111211122211211112111111111111111111", "positions_angstrom": [[4.026, 0.804, 5.97], [9.094, 4.22, 10.72], [7.85, 9.579, 5.124], [7.73, 6.871, 9.522], [6.425, 9.243, 5.882], [7.815, 1.216, 8.338], [9.622, 6.257, 5.799], [5.628, 2.714, 8.617], [4.836, 7.7, 10.863], [2.982, 2.406, 10.571], [1.403, 5.393, 11.72], [0.784, 2.546, 5.279], [5.471, 4.987, 5.33], [0.204, 5.222, 5.099], [9.85, 6.064, 7.418], [5.254, 7.664, 9.264], [6.996, 2.162, 9.389], [1.92, 9.816, 9.272], [6.724, 6.075, 7.391], [6.306, 6.5, 8.848], [10.094, 4.663, 9.54], [3.66, 3.816, 10.084], [1.034, 3.938, 12.36], [9.876, 7.841, 5.452], [8.093, 5.905, 5.29], [4.566, 9.114, 11.462], [2.8, 4.302, 5.218], [1.184, 4.244, 7.292], [7.697, 6.853, 11.119], [6.645, 1.352, 10.742], [1.668, 6.061, 9.107], [2.229, 1.889, 9.228], [7.403, 2.39, 13.141], [4.735, 4.034, 8.898], [5.713, 5.15, 9.533], [3.598, 0.368, 7.504], [8.024, 10.09, 8.248], [2.027, 6.44, 10.658], [6.156, 6.98, 11.64], [4.524, 2.376, 5.814], [1.084, 0.961, 5.582], [5.212, 10.276, 5.498], [9.383, 9.387, 5.694], [8.905, 9.552, 11.152], [1.414, 3.893, 13.903], [4.087, 1.514, 11.255], [1.238, 4.073, 5.68], [2.177, 0.593, 8.292], [4.113, 4.438, 7.471], [3.487, 0.731, 13.992], [6.049, 7.687, 5.483], [3.61, 6.613, 11.018], [2.629, 0.649, 5.102], [8.159, 9.56, 9.743], [7.022, 1.063, 12.294], [6.734, 9.429, 7.484], [9.28, 9.691, 7.299], [1.032, 0.646, 7.17], [7.966, 3.34, 9.969], [1.843, 2.745, 11.646], [1.317, 7.855, 10.953], [10.432, 10.447, 5.001], [4.257, 4.004, 5.914], [8.317, 0.066, 12.242], [9.976, 3.595, 11.931], [1.467, 9.457, 10.782], [10.436, 9.978, 11.041], [0.467, 5.274, 8.312], [3.875, 1.637, 15.288], [8.679, 8.017, 11.693], [7.13, 3.217, 15.844], [6.55, 6.152, 5.797], [5.384, 9.796, 23.187], [7.85, 8.376, 21.845], [2.834, 9.919, 23.3], [9.973, 9.185, 15.146], [9.358, 3.157, 19.807], [10.373, 1.088, 21.184], [8.091, 4.992, 16.446], [10.357, 9.947, 23.343], [9.686, 1.373, 22.99], [8.305, 5.419, 11.572], [0.102, 8.264, 21.236], [6.968, 2.37, 19.587], [9.453, 4.71, 22.858], [5.15, 0.904, 16.046], [4.206, 10.467, 18.336], [7.159, 10.139, 19.614], [5.345, 7.674, 18.053], [0.181, 4.773, 21.221], [2.945, 6.577, 23.228], [7.874, 4.525, 21.674], [5.828, 1.065, 18.102], [0.449, 3.036, 23.137], [8.319, 6.402, 23.318], [6.605, 9.981, 21.617], [4.829, 2.722, 17.795], [1.185, 6.456, 19.512], [5.34, 5.034, 21.152], [0.863, 8.441, 18.823], [5.414, 1.32, 21.382], [7.266, 8.152, 18.668], [4.089, 8.259, 22.739], [1.779, 3.032, 21.611], [6.176, 9.928, 15.002], [2.602, 8.286, 21.324], [1.49, 9.982, 21.694], [2.484, 1.748, 16.186], [4.141, 1.073, 22.991], [9.11, 10.017, 16.691], [7.647, 6.971, 16.961], [9.511, 8.052, 22.895], [0.259, 6.462, 23.199], [9.868, 5.065, 15.564], [2.679, 4.824, 21.384], [6.57, 4.584, 17.869], [5.666, 1.763, 23.999], [7.683, 4.351, 19.497], [0.556, 10.371, 17.347], [8.536, 2.982, 23.699], [6.815, 6.351, 21.801], [0.464, 4.401, 18.947], [7.924, 0.892, 22.269], [6.964, 9.599, 17.036], [4.208, 4.96, 22.893], [0.743, 3.666, 15.83], [4.762, 5.429, 16.188], [1.807, 2.897, 19.572], [9.321, 8.629, 18.294], [3.365, 3.037, 23.062], [5.42, 8.289, 21.079], [6.761, 8.172, 14.438], [4.613, 8.726, 15.833], [5.437, 6.789, 23.175], [2.619, 1.168, 21.47], [1.572, 6.486, 21.63], [8.675, 1.32, 19.673], [1.48, 10.158, 19.634], [5.897, 4.315, 23.679], [7.059, 5.656, 14.817], [1.746, 1.27, 18.104], [2.51, 8.177, 17.817], [5.883, 7.055, 15.949], [6.726, 2.83, 22.76], [5.584, 4.438, 13.101], [7.901, 0.471, 15.096], [4.079, 8.872, 17.551], [5.815, 0.274, 13.047], [8.122, 2.182, 14.816], [3.85, 5.53, 18.769], [1.567, 4.793, 17.314], [2.279, 10.136, 11.962], [9.258, 7.129, 14.146], [4.017, 0.109, 12.324], [5.43, 3.769, 16.481], [0.365, 2.593, 17.591], [9.833, 2.372, 15.034], [8.495, 1.154, 17.779], [9.158, 5.012, 18.229], [7.453, 6.468, 19.831], [4.479, 3.108, 14.997], [0.793, 0.501, 13.961]]}, "structure_after_r2SCAN": {"cell_angstrom": [10.5, 10.5, 29.0], "elements": "Si Si O O Si O Si O Si Si O O O O O O Si O O Si O O Si O O O O O Si O O O O Si O O Si Si O O Si O Si Si O O Si Si O O O O O O Si O O O O O O O Si O O Si O Si Si O O Si O O O O O O Hf O Hf O O O Hf O O O O O O O Hf O O Hf O O O Hf O Hf Hf Hf Hf O Hf O Hf Hf O Hf O O O O O Hf O O Hf Hf O O Hf Hf O O O O O O O O O Hf Hf O O O Hf O Hf Hf Ba O Al O Al Ba O O Ba Al Al O O O O O O Ba", "tags": "010100001110000111011110010011111110011000011100010101100011100111101110222111122111211111221222111121221221211221212112212121111211122211211112111111111111111111", "positions_angstrom": [[4.026, 0.804, 5.97], [9.014, 4.224, 10.651], [7.85, 9.579, 5.124], [7.65, 6.974, 9.465], [6.425, 9.243, 5.882], [7.815, 1.216, 8.338], [9.622, 6.257, 5.799], [5.628, 2.714, 8.617], [4.72, 7.692, 10.815], [2.916, 2.45, 10.57], [1.251, 5.436, 11.735], [0.784, 2.546, 5.279], [5.471, 4.987, 5.33], [0.204, 5.222, 5.099], [9.85, 6.064, 7.418], [5.128, 7.655, 9.205], [6.956, 2.12, 9.385], [1.901, 9.86, 9.323], [6.724, 6.075, 7.391], [6.232, 6.533, 8.821], [10.062, 4.609, 9.488], [3.634, 3.826, 10.054], [0.879, 3.954, 12.349], [9.876, 7.841, 5.452], [8.093, 5.905, 5.29], [4.319, 9.101, 11.356], [2.8, 4.302, 5.218], [1.184, 4.244, 7.292], [7.61, 6.912, 11.058], [6.552, 1.236, 10.658], [1.604, 6.105, 9.131], [2.219, 1.913, 9.199], [7.204, 2.317, 13.033], [4.74, 4.031, 8.903], [5.7, 5.167, 9.514], [3.598, 0.368, 7.504], [8.024, 10.09, 8.248], [1.947, 6.468, 10.691], [6.079, 7.059, 11.561], [4.524, 2.376, 5.814], [1.084, 0.961, 5.582], [5.212, 10.276, 5.498], [9.383, 9.387, 5.694], [8.846, 9.545, 11.168], [1.122, 3.943, 13.909], [3.971, 1.569, 11.332], [1.238, 4.073, 5.68], [2.177, 0.593, 8.292], [4.113, 4.438, 7.471], [3.55, 0.416, 14.244], [6.049, 7.687, 5.483], [3.538, 6.56, 11.015], [2.629, 0.649, 5.102], [8.142, 9.556, 9.735], [6.866, 0.969, 12.229], [6.734, 9.429, 7.484], [9.28, 9.691, 7.299], [1.032, 0.646, 7.17], [7.894, 3.31, 9.961], [1.762, 2.848, 11.604], [1.293, 7.91, 11.004], [10.432, 10.447, 5.001], [4.257, 4.004, 5.914], [8.189, 0.012, 12.248], [9.839, 3.616, 11.896], [1.414, 9.517, 10.831], [10.364, 10.001, 11.044], [0.467, 5.274, 8.312], [3.496, 1.408, 15.55], [8.643, 7.998, 11.69], [6.683, 3.181, 15.532], [6.55, 6.152, 5.797], [4.529, 9.479, 23.095], [6.995, 8.06, 21.753], [1.98, 9.603, 23.208], [9.357, 8.804, 14.936], [8.675, 2.818, 19.658], [9.55, 0.779, 21.117], [7.548, 4.853, 16.368], [9.502, 9.631, 23.252], [8.831, 1.056, 22.899], [8.231, 5.462, 11.44], [-0.748, 7.936, 21.17], [6.237, 2.162, 19.613], [8.598, 4.394, 22.766], [4.714, 0.843, 16.546], [3.069, 10.403, 18.326], [6.304, 9.941, 19.505], [4.691, 7.668, 18.069], [-0.671, 4.477, 21.118], [2.091, 6.26, 23.136], [7.019, 4.208, 21.582], [4.634, 1.188, 18.702], [-0.406, 2.719, 23.045], [7.464, 6.086, 23.226], [5.751, 9.664, 21.526], [3.972, 2.826, 17.981], [0.473, 6.161, 19.42], [4.472, 4.735, 21.091], [0.176, 8.095, 18.677], [4.559, 1.004, 21.29], [6.618, 7.903, 18.635], [3.234, 7.943, 22.647], [0.924, 2.715, 21.52], [5.546, 9.912, 15.012], [1.747, 7.97, 21.233], [0.636, 9.666, 21.602], [1.97, 1.458, 16.154], [3.286, 0.756, 22.899], [8.508, 9.668, 16.499], [6.914, 6.633, 17.119], [8.656, 7.735, 22.804], [-0.596, 6.146, 23.108], [9.397, 4.705, 15.612], [1.824, 4.508, 21.292], [6.117, 4.145, 17.764], [4.812, 1.447, 23.907], [7.14, 4.106, 19.427], [0.103, 9.908, 17.029], [7.682, 2.666, 23.608], [5.96, 6.035, 21.709], [-0.138, 4.084, 18.806], [7.07, 0.576, 22.178], [6.503, 9.032, 16.7], [3.354, 4.644, 22.801], [0.344, 3.374, 15.757], [4.494, 5.288, 16.005], [1.034, 2.485, 19.519], [8.686, 8.313, 18.161], [2.51, 2.72, 22.97], [4.537, 8.029, 20.991], [5.814, 8.177, 14.206], [3.947, 8.72, 15.889], [4.582, 6.472, 23.083], [1.764, 0.852, 21.378], [0.717, 6.17, 21.538], [7.945, 0.983, 19.645], [0.548, 9.847, 19.538], [5.042, 3.999, 23.587], [6.925, 5.847, 14.712], [1.019, 0.863, 18.041], [1.899, 7.857, 17.766], [5.416, 7.106, 15.854], [5.871, 2.513, 22.668], [5.367, 4.317, 13.382], [7.367, 0.389, 15.161], [3.366, 8.772, 17.552], [5.634, 0.215, 12.943], [7.814, 2.034, 14.72], [3.198, 5.473, 18.68], [1.106, 4.508, 17.292], [2.143, 10.214, 12.066], [9.399, 6.593, 13.964], [3.912, 0.099, 12.298], [4.9, 3.608, 16.546], [-0.222, 2.346, 17.436], [9.561, 2.043, 14.856], [8.336, 0.699, 17.855], [8.593, 4.839, 18.2], [6.682, 6.185, 19.79], [3.98, 2.89, 15.157], [0.539, 0.024, 14.194]]}, "run_times": ["melt and quench of 2 cells with the learned potential PET-MAD, 64 runs (162 atoms): 2,515 to 5,271 s each on 4 vCPUs (AMD EPYC, Intel Xeon).", "r²SCAN relaxation, 128 runs (162 atoms): 84 to 915 s each on 16 vCPUs (AMD EPYC, Intel Xeon).", "HSE06 single point, 4 runs (162 atoms): 379 to 1,149 s each on 16 vCPUs (AMD EPYC, Intel Xeon)."]}